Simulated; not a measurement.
{"formula": "Li3Au4Al", "space_group": "I4/mmm", "property": "orbital make-up of the electronic states", "method": {"name": "r²SCAN, with Löwdin's projections of the states", "program": "our DFT code", "known_error": "In our tests on 61 crystals, our DFT code and VASP agreed within 0.05 eV on a centre and 1 point on a share nine times in ten, but another choice of orbitals often changes a share by 10 to 60% of itself, and typically moves a centre by 0.1 eV, or by 0.3 for an early metal's d and 0.7 for a metal's p."}, "notes": ["Our DFT code projects the states on free atoms' orbitals, made orthogonal by Löwdin's method, and our own script averages over energy, so counts and shares are approximate.", "A shell's centre is the mean energy of the middle 80% of its filled states, over all its element's atoms, and its marks are the means around their 10% and 90% points. Its count includes its share of the bonds, so a formally empty shell has one too.", "Energies are from the Fermi level, and states are counted down to −12 eV, or −17 for Al 3p. A shell may have gaps between its marks, so its centre is a mean and needn't be a level. Weight in a distant band can pull a mark far out, and the centre too.", "Densities of states are of both spins, and are converged to about 5%, except beside narrow peaks and in dips. Those at the Fermi level are averaged over about 0.1 eV, so beside a steep edge they take in its tail.", "These states are calculated without spin–orbit coupling, which would split Au 5d."], "caution": "Some of these results are doubtful; see the notes after them.", "values": {"filled_shells": {"Au 5d": {"electrons_per_atom": 9.8, "centre_eV": -4.87, "lower_mark_eV": -6.1, "upper_mark_eV": -3.5}, "Al 3p": {"electrons_per_atom": 2.6, "centre_eV": -4.05, "lower_mark_eV": -7.0, "upper_mark_eV": -0.5}}, "states_at_the_fermi_level_per_eV_per_atom": 0.24, "mean_states_per_eV_per_atom_in_ranges_from_the_fermi_level": {"−1.5 to 0 eV": 0.24, "−0.3 to 0 eV": 0.24, "0 to 0.3 eV": 0.24, "0 to 1.5 eV": 0.24}, "shares_at_the_fermi_level_percent": {"Al 3p": 25, "Au 5d": 14, "the rest": 61}, "states_at_the_fermi_level_per_eV_per_atom_of_its_element": {"Au 5d": 0.068, "Al 3p": 0.47}}, "structure": {"cell": {"a": 4.456, "c": 12.016}, "sites": [["Li", "2a", 0, 0, 0], ["Li", "4e", 0, 0, 0.2502], ["Au", "8g", 0, 0.5, 0.1253], ["Al", "2b", 0, 0, 0.5]], "relaxed_in": "r²SCAN", "starting_structure": "a calculated one from the Alexandria database"}, "ground_state": {"method": "r²SCAN", "program": "our DFT code", "energy_above_hull_meV_per_atom": 3, "magnetic_order": "none"}, "notes_on_the_results": {"notes": ["Within 1.5 eV of the Fermi level the density of states, per eV and atom and averaged over about 0.1 eV, is highest (0.26) at −1.00 eV. Within 1.5 eV of the Fermi level it is lowest (0.22) at −1.45 eV.", "The rest of the states lies in shells that aren't named, such as most elements' outer s, or in no orbital, as between the atoms. At the Fermi level it is so large that the named shells are a poor description. Most metals' empty p shells aren't projected on, so their neighbours' counts and shares take in part of that weight."]}, "run_times": {"this_property": ["Our DFT code, r²SCAN single point with density of states (8 atoms, 9×9×9 k-mesh, 16×16×16 k-mesh for the density of states): 18 s on 16 vCPUs (Intel Xeon)."]}}